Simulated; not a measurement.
{"title": "Selective deposition: the packing of a layer of benzaldehyde on bare Ru(0001)", "series": [{"series": "Selective deposition: a layer of benzaldehyde on each surface", "what_changes": "the surface"}, {"series": "Selective deposition: a layer of each inhibitor on bare Ru(0001)", "what_changes": "the inhibitor"}], "layer": "a layer of C₇H₅O from benzaldehyde, held by C–Ru and O–Ru bonds", "equation": "benzaldehyde → C₇H₅O* + ½ H₂", "notation": "A star marks what is bound to the surface.", "method": {"slab": "The slab was cut from the bulk crystal, with 4 atomic layers. The lowest 2 are held at the bulk's places. Its pattern was then repeated in a wider cell. For this record DFT relaxed all but the 50 held atoms of the slab's 100 (Ru₁₀₀), in a periodic cell of 13.49 by 13.49 Å at 120° (1.57 nm²) that is 27.5 Å high.", "dft": "Plane-wave PAW DFT, with a cutoff of 540 eV (around which the plane waves fade out), a 2×2 mesh of k-points shifted from Γ by 0.5 and 0.5 of a step, Gaussian smearing of 0.2 eV and a dipole correction. Each gas is one molecule in a box, at the same cutoff. Structures were converged on r²SCAN+rVV10's own forces, nearly always to 0.04 eV/Å, and to 0.1 unless a doubt says otherwise, by our optimiser, in which a learned potential only chooses the next point. Each energy is then a single point with a search for lower electronic states, magnetic ones included. The values in optB88-vdW, rev-vdW-DF2 and RPBE are such single points on r²SCAN+rVV10's structures, and not those methods' own minima or saddles. RPBE has no dispersion term, so can put a state that dispersion binds, as it does a large adsorbed molecule, far too high.", "form": "Its form is the product of a first reaction on the clean face: scission of one of its C–H bonds. Our rule on r²SCAN+rVV10's rates picked it as the likeliest to last, of the forms that were calculated. The hydrogen that it leaves on the face is taken to go as H₂, with no barrier calculated. The fragment may well go on to lose more, which this layer leaves out.", "search": "Molecules were added one at a time, from 501 starts in all, which the potential PET-MAD (PET-MAD-S 1.6, learned from r²SCAN without spin), with D3(BJ) added, relaxed and ranked. The molecules could change their sites, and evenly spaced starts were tried too. The best were also annealed from 450 K with a second learned potential. At each listed coverage DFT took a few steps from the best few of each search, and relaxed the lowest. A lower packing may exist."}, "known_errors": ["This method's transition states missed our check against measurements: r²SCAN+rVV10 put 18 of 19, mostly of small molecules on silicon and metals, lower against the gas than experiments do, and was off by 0.38 eV on average (76% of their mean size, or 3.7 decades in a rate at 250 °C), and rev-vdW-DF2 by 0.30 eV (59%). A second check judged r²SCAN+rVV10's mean errors by pass marks that we fixed beforehand. Its measurements are mostly of small molecules, and its desorptions mostly of weakly bound ones, near 200 K. The 55 free-energy barriers to desorption from metals were 22% off, mostly too high, which passes, but is no better than guessing one value for all (rev-vdW-DF2 was 30% off, mostly too low, and misses). Without Au and Ag r²SCAN+rVV10's error is 32%, which would miss. The 31 on bare oxides and graphite were 18% off, which passes (rev-vdW-DF2 was 29% off, and misses). The 20 prefactors of desorption were 1.5 decades off, mostly too high, which only just passes, but is no better than guessing one value for all. The 16 free-energy barriers to a first reaction on metals were 26% off, mostly too low, which misses (rev-vdW-DF2 was 26% off, mostly too low, and misses). The 14 free-energy barriers to a layer's decomposition on metals were 51% off, mostly too high, which misses, and is no better than guessing one value for all (rev-vdW-DF2 was 50% off, and misses). The worst was four times too high, in a perfect layer that left its fragments no free site, and 3 more layers gave no value. The 10 chances that a precursor reacts at a collision were 4.2 decades off, too high in 8, which misses, and is no better than guessing one value for all (rev-vdW-DF2 was 4.0 decades off, too high in 8, and misses). About half of those references are our estimates from the dose that saturates a face, whereas the calculation is for its best site. The 12 chances that H₂ or CH₄ reacts at a collision with a metal were 1.6 decades off, too high in 12, which passes (rev-vdW-DF2 was 1.0 decades off, too high in 10, and passes). The 43 full layers' densities were 27% off, which misses. On metals the outcome was right for 42 of 43 molecules that react on heating, and 18 of 27 that leave whole, which misses. Another 5 of its slowest cases hadn't ended. No rate was checked for a precursor of Mo, Ru or Hf, on a native oxide, or for any precursor on a layer.", "Of 30 random early layers that were searched again, twice as hard and from another seed, 28 (nine on conductors) were compared in r²SCAN+rVV10, as the other two had since been given another form. The full layer's count changed in 10 (36%), by one molecule in seven and by two in three, so its density is rough. At the same coverage the mean energy of adding moved by 0.05 eV on average (4% of its mean size), either way. The first molecule's moved by over 0.1 eV in five, and by 0.69 eV (32%) at most.", "Every molecule takes one form, that of the first on the clean face, and counts only if it lies about as close to the face as that. Later reactions, such as further bonds to the face or cross-links, are left out, as are the barriers to adding each molecule. The cell holds a whole number of molecules, so the density comes in steps of 0.63 per nm². A real layer has disorder and gaps that so small a cell can't show.", "Energies are electronic ones, extrapolated to no smearing, with no zero-point, thermal or entropy terms and no spin–orbit coupling. They hold for this slab and coverage, and the slab's size wasn't varied for this case.", "These are calculated steps on ideal slabs, and no forecast of whether or where a film grows, even where the methods agree. A rule that we built on such steps called 22 of 50 published cases of selective deposition rightly (44%), where always saying “no selectivity” gets 25."], "coverages": {"about": "An energy of adding is the equation's, for each molecule that was added since the row before, and is negative where that is favourable. Heights are those of each molecule's top atom above the clean face's four highest heavy atoms. The hidden share and the widest opening (a circle's diameter) are of the molecules' van der Waals spheres, seen from straight above. The spacing is the mean distance to the nearest molecule's foot. Charges are Bader's, for each molecule's largest fragment. All but the energies are r²SCAN+rVV10's.", "in_order": [{"molecules": 0, "per_nm2": 0.0, "dipole_e_Å": 0.04, "work_function_eV": 5.14}, {"molecules": 1, "per_nm2": 0.6, "energy_of_adding_eV": {"r²SCAN+rVV10": -3.29, "rev-vdW-DF2": -2.87, "optB88-vdW": -2.58, "RPBE": -0.72}, "bonds_to_the_face": {"O–Ru": {"for_each_molecule": 1.0, "mean_Å": 2.1}, "C–Ru": {"for_each_molecule": 9.0, "mean_Å": 2.27}}, "heights_Å": [2.6], "spacing_Å": 13.5, "hidden_share": 0.26, "widest_opening_Å": 8.0, "charge_e": -0.9, "dipole_e_Å": 0.46, "work_function_eV": 4.65}, {"molecules": 2, "per_nm2": 1.3, "bonds_to_the_face": {"O–Ru": {"for_each_molecule": 1.0, "mean_Å": 2.12}, "C–Ru": {"for_each_molecule": 9.0, "mean_Å": 2.26}}, "heights_Å": [2.6, 2.6], "spacing_Å": 7.2, "hidden_share": 0.52, "widest_opening_Å": 7.5, "charge_e": -0.96, "dipole_e_Å": 0.77, "work_function_eV": 4.27}, {"molecules": 3, "per_nm2": 1.9, "bonds_to_the_face": {"O–Ru": {"for_each_molecule": 1.0, "mean_Å": 2.13}, "C–Ru": {"for_each_molecule": 9.0, "mean_Å": 2.27}}, "heights_Å": [2.6, 2.6, 2.6], "spacing_Å": 6.3, "hidden_share": 0.77, "widest_opening_Å": 3.3, "charge_e": -0.99, "dipole_e_Å": 0.95, "work_function_eV": 4.04}, {"molecules": 4, "per_nm2": 2.5, "is": "the full layer", "bonds_to_the_face": {"O–Ru": {"for_each_molecule": 1.2, "mean_Å": 2.16}, "C–Ru": {"for_each_molecule": 7.2, "mean_Å": 2.27}}, "heights_Å": [2.6, 2.6, 2.6, 6.4], "spacing_Å": 5.9, "hidden_share": 0.9, "widest_opening_Å": 1.6, "charge_e": -0.92, "dipole_e_Å": 1.12, "work_function_eV": 3.82}, {"molecules": 5, "per_nm2": 3.2, "is": "one more than the full layer", "bonds_to_the_face": {"O–Ru": {"for_each_molecule": 1.2, "mean_Å": 2.14}, "C–Ru": {"for_each_molecule": 4.6, "mean_Å": 2.25}}, "heights_Å": [2.6, 2.7, 6.0, 6.0, 6.5], "spacing_Å": 4.3, "hidden_share": 0.95, "widest_opening_Å": 1.3, "charge_e": -0.76, "dipole_e_Å": 1.16, "work_function_eV": 3.79}]}, "full_layer": {"criterion": "By our own criterion the layer is full once further molecules would each gain over 2.0 eV less than the first, on average. That is, roughly and within bounds of our own, how much more weakly a molecule could bind and still be taken up and stay at 200 °C.", "molecules": 4, "per_nm2": 2.5, "count_by_each_method_among_the_listed_coverages": {"r²SCAN+rVV10": 4, "rev-vdW-DF2": 4, "optB88-vdW": 4, "RPBE": 5}}, "values": [{"quantity": "the energy of adding the first molecule", "eV": {"r²SCAN+rVV10": -3.29, "rev-vdW-DF2": -2.87, "optB88-vdW": -2.58, "RPBE": -0.72}, "agreement": "The slab's 3 methods with dispersion agree on the sign, and span 0.71 eV, or 22% of r²SCAN+rVV10's value. RPBE, without dispersion, has the same sign as r²SCAN+rVV10."}, {"quantity": "the mean energy of adding a molecule, up to the full layer", "eV": {"r²SCAN+rVV10": -2.81, "rev-vdW-DF2": -2.43, "optB88-vdW": -2.23, "RPBE": -0.3}, "agreement": "The slab's 3 methods with dispersion agree on the sign, and span 0.58 eV, or 21% of r²SCAN+rVV10's value. RPBE, without dispersion, has the same sign as r²SCAN+rVV10."}], "notes": ["On a 3×3 mesh of k-points, r²SCAN+rVV10 moves the first molecule's energy by +0.06 eV (2%).", "On a 3×3 mesh of k-points, r²SCAN+rVV10 moves the full layer's mean energy by +0.04 eV (1%)."], "structure": {"about": "The full layer as r²SCAN+rVV10 relaxed it, in Å, without the hydrogens on carbon. The vacuum lies along +z.", "cell_in_the_plane": [[13.49, 0.0], [-6.74, 11.68]], "molecules": ["O 11.22 3.43 14.38; C 12.16 4.21 13.96; C 13.55 4.03 14.40; C 14.08 2.71 14.52; C 15.52 2.54 14.53; C 16.38 3.67 14.53; C 15.82 5.01 14.51; C 14.41 5.20 14.48", "O 13.17 -1.14 14.38; C 12.17 -0.43 13.96; C 10.78 -0.63 14.40; C 10.26 -1.96 14.52; C 8.82 -2.14 14.56; C 7.95 -1.01 14.56; C 8.51 0.33 14.52; C 9.91 0.53 14.47", "O 5.98 3.11 14.37; C 7.08 3.67 13.96; C 7.47 5.02 14.39; C 6.46 6.03 14.49; C 6.86 7.41 14.47; C 8.24 7.77 14.51; C 9.24 6.74 14.50; C 8.89 5.36 14.45", "O -3.21 11.37 14.09; C -2.40 10.30 14.05; C -2.34 9.56 15.33; C -1.38 8.56 15.53; C -1.32 7.86 16.73; C -2.22 8.15 17.75; C -3.16 9.15 17.57; C -3.22 9.86 16.38"], "atoms_of_the_face_that_they_are_bonded_to": "Ru 12.16 0.78 12.31; Ru 9.40 0.79 12.36; Ru 4.06 0.74 12.30; Ru 10.78 3.11 12.32; Ru 8.11 3.08 12.31; Ru 5.41 3.07 12.32; Ru 2.72 3.09 12.39; Ru 0.04 3.10 12.38; Ru 9.42 5.47 12.32; Ru 6.73 5.46 12.36; Ru 1.38 5.47 12.36; Ru -1.38 5.48 12.34; Ru 8.06 7.82 12.35; Ru 6.76 10.15 12.31; Ru 4.02 10.11 12.39; Ru 1.32 10.07 12.43; Ru -1.35 10.10 12.35; Ru -4.00 10.14 12.35"}, "run_times": ["search for a layer's packing with the learned potential PET-MAD and D3(BJ), 9 runs (113 to 217 atoms): 364 to 1,526 s each on 32 vCPUs (AMD EPYC, Intel Xeon).", "r²SCAN+rVV10 relaxation, with the learned potential PET-MAD choosing the steps, 3 runs (100 to 139 atoms): 104 to 416 s each on 16 vCPUs (AMD EPYC).", "r²SCAN+rVV10 single point, with a search for lower electronic states, 12 runs (100 to 217 atoms): 1,869 to 3,392 s each on 16 vCPUs (AMD EPYC).", "anneals by molecular dynamics, and relaxations with a learned potential, and not DFT, 9 runs (113 to 217 atoms): 134 to 186 s each on one shared H100.", "r²SCAN+rVV10 start of a relaxation, with the learned potential PET-MAD choosing the steps, 45 runs (113 to 217 atoms): 260 to 965 s each on 16 vCPUs (AMD EPYC, Intel Xeon).", "r²SCAN+rVV10 relaxation of a molecule in the DFT code, with the learned potential PET-MAD choosing the steps, 2 runs (2 to 14 atoms): 11 to 75 s each on 8 vCPUs (AMD EPYC, Intel Xeon).", "r²SCAN+rVV10 single point of a molecule in the DFT code, with a search for lower electronic states, 2 runs (2 to 14 atoms): 20 to 97 s each on 8 vCPUs (AMD EPYC).", "search for a layer's weakest molecule with the learned potential PET-MAD and D3(BJ) (152 atoms): 74 s on 16 vCPUs (AMD EPYC).", "rev-vdW-DF2 single point, with a search for lower electronic states, 6 runs (100 to 165 atoms): 755 to 1,203 s each on 16 vCPUs (AMD EPYC).", "optB88-vdW single point, with a search for lower electronic states, 6 runs (100 to 165 atoms): 690 to 1,055 s each on 16 vCPUs (AMD EPYC, Intel Xeon).", "RPBE single point, with a search for lower electronic states, 6 runs (100 to 165 atoms): 712 to 853 s each on 16 vCPUs (AMD EPYC).", "rev-vdW-DF2 single point of a molecule in the DFT code, with a search for lower electronic states, 2 runs (2 to 14 atoms): 18 to 40 s each on 8 vCPUs (AMD EPYC).", "optB88-vdW single point of a molecule in the DFT code, with a search for lower electronic states, 2 runs (2 to 14 atoms): 16 to 38 s each on 8 vCPUs (AMD EPYC).", "RPBE single point of a molecule in the DFT code, with a search for lower electronic states, 2 runs (2 to 14 atoms): 9 to 19 s each on 8 vCPUs (AMD EPYC).", "r²SCAN+rVV10 single point, with a search for lower electronic states, 3 runs (100 to 152 atoms): 1,079 to 1,844 s each on 32 vCPUs (AMD EPYC, Intel Xeon)."]}